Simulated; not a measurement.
{"formula": "BaLa2ZnO5", "space_group": "I4/mcm", "property": "dielectric response", "method": {"name": "r²SCAN perturbation theory, at 0 K", "program": "dft", "known_error": "In our tests against measurements, in r²SCAN, electronic permittivities of main-group and closed-shell compounds were typically 4% too high (65 crystals), and static ones from 20 to 40 were 16% off (20, mostly measured at room temperature)."}, "notes": ["The indices and the reflectance, at normal incidence, hold well below the gap and above the vibrations, and the polarisability is by Clausius and Mossotti's relation. A single permittivity is a mean over directions, and the single index and the reflectance follow from the mean electronic permittivity. The principal indices are listed lowest first, and the birefringence is their spread.", "Tensors have x along a and y in the plane of a and b, and a Born tensor is that of the atom at its site's listed position, with a row for each direction of the field. An element's sites are numbered in the structure's order.", "The listed frequencies are harmonic, at Γ and transverse, with each degenerate set given once. Stability away from Γ wasn't calculated.", "The remaining notes are on the crystal's structure and ground state.", "The gap in r²SCAN is typically 20 to 30% too narrow, by our tests."], "values": {"static_permittivity": 31.0, "electronic_permittivity": 4.46, "ionic_permittivity": 26.5, "refractive_index": 2.11, "principal_refractive_indices": [2.094, 2.121, 2.121], "birefringence": 0.027, "reflectance_below_the_gap": 0.128, "electronic_polarisability_Å3_per_formula_unit": 17.7, "static_permittivity_tensor": [[34.0, 0, 0], [0, 34.0, 0], [0, 0, 25.0]], "electronic_permittivity_tensor": [[4.5, 0, 0], [0, 4.5, 0], [0, 0, 4.38]], "born_charges_e": [{"site": "Ba", "mean": 2.69, "tensor": [[2.52, 0, 0], [0, 2.52, 0], [0, 0, 3.03]]}, {"site": "La", "mean": 4.13, "tensor": [[4.39, 0.21, 0], [0.21, 4.39, 0], [0, 0, 3.61]]}, {"site": "Zn", "mean": 2.0, "tensor": [[1.71, 0, 0], [0, 1.71, 0], [0, 0, 2.58]]}, {"site": "O1", "mean": -2.73, "tensor": [[-3.1, 0.19, 0], [-0.19, -3.1, 0], [0, 0, -2.0]]}, {"site": "O2", "mean": -2.55, "tensor": [[-2.48, -0.25, -0.33], [-0.25, -2.48, -0.33], [-0.31, -0.31, -2.71]]}], "infrared_active_frequencies_cm-1": [93, 106, 133, 164, 187, 194, 206, 249, 278, 295, 367, 532, 552], "permittivity_that_each_adds": [0.59, 3.03, 8.77, 6.04, 0.03, 2.18, 3.4, 1.26, 0.06, 0.47, 0.07, 0.34, 0.29], "other_optical_frequencies_cm-1": [66, 73, 80, 98, 111, 135, 143, 155, 160, 164, 174, 202, 224, 241, 250, 251, 277, 340, 350, 377, 466, 579, 602, 622], "highest_polar_longitudinal_frequency_cm-1": 626}, "measured": ["Measured: static permittivity 20.3 (polycrystal, microwave dielectric measurement).", "Measured: static permittivity 20.3 (ceramic, at microwave frequency)."], "structure": {"cell": {"a": 6.905, "c": 11.587}, "sites": [["Ba", "4a", 0, 0, 0.25], ["La", "8h", 0.1748, 0.6748, 0], ["Zn", "4b", 0, 0.5, 0.25], ["O", "4c", 0, 0, 0], ["O", "16l", 0.1453, 0.6453, 0.3661]], "relaxed_in": "r²SCAN", "starting_structure": "a measured one from the Crystallography Open Database"}, "ground_state": {"method": "r²SCAN", "program": "dft", "energy_above_hull_meV_per_atom": 0, "magnetic_order": "none"}, "notes_on_the_results": {"notes": ["Of the 26.5 that the ions add to the mean permittivity, 8.77 comes from the vibration at 133 cm⁻¹ (kinetic energy 46% La, 30% Zn and 23% O), 6.04 from that at 164 cm⁻¹ (50% O and 49% La) and 3.40 from that at 206 cm⁻¹ (50% O and 41% Zn). The lowest vibration that adds 0.1 or more is at 93 cm⁻¹ (70% Ba and 27% La), and adds 0.59. The polar vibrations' mean frequency, weighted by what each adds and taken over inverse squares, is 147 cm⁻¹.", "The lowest optical vibration's kinetic energy is 73% Ba and 27% La, and the highest one's 100% O.", "The structure's symmetry forbids piezoelectricity."]}, "run_times": {"this_property": ["r²SCAN DFPT Γ-point phonons, permittivity and Born charges with their ground state (18 atoms, 32 k-points, 64-point k-mesh for the field's response in a reduced basis): 2.4 min on 16 vCPUs (AMD EPYC)."]}}